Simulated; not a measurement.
{"formula": "BaSrTiSe4", "space_group": "P2_1/m", "property": "effective masses", "method": {"name": "r²SCAN+rVV10 without spin–orbit coupling or phonons, as the bare bands' conductivity masses, averaged over each edge's carriers at 300 K", "program": "The DFT code and BoltzTraP2 26.3.1", "known_error": "In our tests against HSE06 with spin–orbit coupling, r²SCAN's mean masses were 8% off for the electrons of 12 semiconductors and 13% off for the holes of nine, which were mostly too light."}, "notes": ["A carrier's mass is the harmonic mean over directions.", "The distance to the next band is the least at one k-point, among the states within 0.1 eV of the edge.", "Coordinates of k are in the reciprocal axes of the conventional cell.", "The remaining notes are on the crystal's structure and ground state.", "The gap in r²SCAN+rVV10 is typically 20 to 30% too narrow, by our tests."], "caution": "Some of these results are doubtful; see the notes after them.", "values": {"electron_mass_mₑ": 1.6, "electron_masses_by_direction_mₑ": {"along b": 0.95, "at 2° from c": 1.3, "at 2° from the normal to the bc plane": 11}, "electron_density_of_states_mass_mₑ": 2.7, "effective_density_of_conduction_states_at_300_K_per_cm3": 1.1e+20, "conduction_bottom_at": "near k = (0.27, 0, 0.02)", "distance_to_the_next_conduction_band_eV": 0.15, "hole_mass_mₑ": 1.0, "hole_masses_by_direction_mₑ": {"along b": 0.41, "at 10° from c": 3.1, "at 10° from the normal to the bc plane": 8.4}, "hole_density_of_states_mass_mₑ": 3.4, "effective_density_of_valence_states_at_300_K_per_cm3": 1.6e+20, "valence_top_at": "near k = (0.27, 0, 0.02)", "distance_to_the_next_valence_band_eV": 0.03}, "structure": {"cell": {"a": 7.053, "b": 6.983, "c": 8.948, "beta": 108.31}, "sites": [["Ba", "2e", 0.2284, 0.25, 0.4305], ["Sr", "2e", 0.277, 0.25, 0.9502], ["Ti", "2e", 0.7198, 0.25, 0.8067], ["Se", "2e", 0.903, 0.25, 0.0767], ["Se", "2e", 0.9172, 0.25, 0.6339], ["Se", "4f", 0.4911, 0.5086, 0.7485]], "relaxed_in": "r²SCAN+rVV10", "starting_structure": "a calculated one from the Alexandria database"}, "ground_state": {"method": "r²SCAN+rVV10", "program": "dft", "energy_above_hull_meV_per_atom": 19, "magnetic_order": "none"}, "notes_on_the_results": {"notes": ["HSE06 puts the conduction bottom at zone-boundary point k = (0.5, 0, 0), so the electrons' masses may differ from these."]}, "run_times": {"this_property": ["r²SCAN+rVV10 single point with band energies, 6 runs (14 atoms, 24 k-points): from 12 s (bands at 42 k-points) to 33 s (bands at 320 k-points) on 16 vCPUs (AMD EPYC), summing to 2.1 min.", "r²SCAN+rVV10 single point with band energies (14 atoms, 24 k-points, bands at 2 k-points): 12 s on 4 vCPUs (AMD EPYC).", "BoltzTraP2, band interpolation and Boltzmann transport (14 atoms, 9 bands, 635 irreducible k-points): 26 s on 4 vCPUs (AMD EPYC).", "Together these used 36 vCPU-minutes."]}}